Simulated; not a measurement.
{"formula": "KBO2", "space_group": "R-3c", "property": "relaxed structure and ground state", "method": {"name": "optB86b-vdW", "program": "VASP 6.6.1", "in_general": "The crystal is relaxed with density functional theory in VASP, a plane-wave PAW code, using optB86b-vdW, a nonlocal van der Waals functional, with spin. DFT starts from a learned potential's guess (PET-MAD or PET-OMat) where that lies near the starting structure, and from the starting structure too where the guess goes far. A few collinear magnetic orders are tried wherever a moment survives, and the relaxation keeps the starting symmetry unless such an order lowers it. All this is at 0 K, for perfectly ordered crystals, without zero-point energy, spin–orbit coupling or a Hubbard U. VASP gives the energies, forces and stresses, and our own optimiser moves the atoms and the cell, with the stress corrected for the finite cutoff."}, "values": {"volume_Å3_per_atom": 14.04, "density_g_per_cm3": 2.42, "formation_energy_eV_per_atom": -2.429, "band_gap_eV": 4.33, "least_direct_gap_eV": 4.33, "magnetic_order": "none"}, "structure": {"cell": {"a": 12.799, "c": 7.124}, "sites": [["K", "18e", 0.4401, 0, 0.25], ["B", "18e", 0.1135, 0, 0.25], ["O", "18e", 0.2168, 0, 0.25], ["O", "18e", 0.8912, 0, 0.25]], "relaxed_in": "optB86b-vdW", "starting_structure": "a measured one from the Crystallography Open Database", "before_relaxation": {"space_group": "R-3c", "cell": {"a": 12.76, "c": 7.34}, "sites": [["K", "18e", 0.4387, 0, 0.25], ["B", "18e", 0.1111, 0, 0.25], ["O", "18e", 0.2157, 0, 0.25], ["O", "18e", 0.8916, 0, 0.25]]}}, "measured": ["Measured at an unlisted temperature: a = 12.760 Å and c = 7.340 Å (Schneider and Carpenter, Acta Crystallographica B 26, 1189, 1970; COD 2106433). The relaxed volume is 2.4% smaller. In the measured cell, the relaxed fractional coordinates put every atom within 0.04 Å of its measured place."], "notes_on_the_results": {"notes": ["Relaxed KBO₂: space group R-3c, 24 atoms in the primitive cell, 14.04 Å³ per atom, 2.42 g/cm³", "Neighbours: K has 7 O at 2.76 to 2.86 Å. B has 3 O (1 at 1.32 and 2 at 1.42 Å). O1 has 1 B at 1.32 Å and 5 K (2 at 2.77, 2 at 2.78 and 1 at 2.86 Å). O2 has 2 B at 1.42 Å (124° apart) and 2 K at 2.76 Å. The shortest K–B distance is 3.09 Å and K–K 3.35 Å.", "Formation energy: −2.429 eV per atom, from bcc K (space group Im-3m), α-rhombohedral B (space group R-3m) and O₂ molecules.", "Magnetism: no moments survive from a start with parallel spins.", "Band gap (optB86b-vdW): 4.33 eV, direct, at Γ."]}, "run_times": {"this_calculation": ["VASP, optB86b-vdW single point, 2 runs (24 atoms): 57 s (3×3×3 k-mesh, spin-polarised, light settings) and 84 s (80 k-points) on 32 vCPUs (Intel Xeon).", "The learned potential PET-OMat, finite-difference Hessian to precondition DFT's relaxation (24 atoms): 8 s on 4 vCPUs (Intel Xeon).", "VASP, optB86b-vdW relaxation (24 atoms, 3×3×3 k-mesh, 3 steps): 95 s on 32 vCPUs (Intel Xeon).", "VASP, optB86b-vdW single point with band energies (24 atoms, 28 k-points, bands at 47 k-points): 2.5 min on 32 vCPUs (AMD EPYC).", "Together these used 3.5 vCPU-hours."]}}